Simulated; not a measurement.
{"formula": "BaPdGe3", "space_group": "I4mm", "property": "electric field gradients and quadrupole couplings", "method": {"name": "r²SCAN", "program": "dft", "known_error": "In our tests on 74 crystals, 83 quadrupole couplings of various elements lay typically 10% from the measured ones, and within 25% four times in five, though small ones can be far off."}, "notes": ["The gradients are for atoms at rest. Vzz is the tensor's principal value of largest size. A coupling is the size of eQVzz/h, for the isotope's tabulated quadrupole moment Q (Stone, IAEA, INDC(NDS)-0833, 2021). A site's number counts its element's sites in the structure's order."], "caution": "Some of these results are doubtful; see the notes after them.", "values": {"sites": {"Ba": {"Vzz_1e21_V_per_m2": 1.93, "asymmetry": 0.0, "Vzz_axis": "along c (towards a neighbouring Pd)", "isotope": "137Ba", "quadrupole_coupling_size_MHz": 11.0, "highest_NQR_line_MHz": 5.5}, "Pd": {"Vzz_1e21_V_per_m2": null}, "Ge1": {"Vzz_1e21_V_per_m2": -5.23, "asymmetry": 0.0, "isotope": "73Ge", "quadrupole_coupling_size_MHz": 24.8, "highest_NQR_line_MHz": 4.13}, "Ge2": {"Vzz_1e21_V_per_m2": 10.6, "asymmetry": 0.57, "isotope": "73Ge", "quadrupole_coupling_size_MHz": 50.1, "highest_NQR_line_MHz": 8.12}}}, "structure": {"cell": {"a": 4.574, "c": 10.424}, "sites": [["Ba", "2a", 0, 0, 0], ["Pd", "2a", 0, 0, 0.353], ["Ge", "2a", 0, 0, 0.6038], ["Ge", "4b", 0, 0.5, 0.2467]], "relaxed_in": "r²SCAN", "starting_structure": "a calculated one from the Materials Project"}, "ground_state": {"method": "r²SCAN", "program": "dft", "energy_above_hull_meV_per_atom": 0, "magnetic_order": "none"}, "notes_on_the_results": {"notes": ["In 10²¹ V/m², Vzz comes out as −2.26 (asymmetry 0.00) at Pd. That isn't given as a value, since it's what is left of large parts that cancel, on which our codes have disagreed.", "At Ge1 and Ge2, a coarser mesh of k-points may change the gradient by up to a quarter, or by 0.04 × 10²¹ V/m² where it is small."]}, "run_times": {"this_property": ["r²SCAN single point with electric field gradients, 2 runs (5 atoms): 42 s (1,728 k-points) and 72 s (3,888 k-points) on 4 vCPUs (AMD EPYC)."]}}